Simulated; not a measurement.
{"formula": "YCr3(BO3)4", "space_group": "R32", "property": "magnetic ordering temperature, exchange couplings and magnons", "method": {"name": "r²SCAN+U (U = 1 eV on Cr) fit to collinear orders' energies, with a classical Monte Carlo", "program": "The DFT code and UppASD 6.0.2", "known_error": "On oxides and fluorides with a U it was mostly too low, and came within a quarter of the measured ordering temperature for 7 of 9 in our first test but only 1 of 11 in a second, where it gave 0.1 to 2 times the measured one, and it was far too high for a ferromagnetic iodide."}, "notes": ["The couplings are from the energies of collinear orders, with the relaxed crystal held. 14 runs were made, in cells of up to 40 atoms. The k-meshes have 24 to 54 points.", "The Curie–Weiss temperature is much rougher than an ordering temperature, and can have the wrong sign where couplings compete.", "A coupling's neighbours are the number of such pairs that an atom of its first site has, on average.", "With the same couplings, quantum spins S would have mean-field and Curie–Weiss temperatures (S + 1)/S times as large as these classical ones.", "With a U the couplings and magnons may still be too strong. Classical spins order too low, which can hide that in the temperature.", "The remaining notes are on the crystal's structure and ground state.", "In our tests on oxides, the gap in r²SCAN with a U missed measured ones by 0.5 eV on average, and was about as often too wide as too narrow.", "r²SCAN+U can choose the wrong magnetic order, or give one to a crystal that really has none."], "values": {"curie_temperature_K": 21, "mean_field_temperature_K": 25, "curie_weiss_temperature_K": 25, "model_keeps_the_order": true, "magnon_bandwidth_meV": 7.5, "spin_wave_stiffness_meV_Å2": 18, "exchange_stiffness_pJ_per_m": 0.34, "mean_spins_with_what_they_induce_μB": {"Cr": 3.0}, "chief_couplings": [{"pair": "Cr–Cr", "distance_Å": 3.1, "neighbours": 2, "J_meV": 0.49}, {"pair": "Cr–Cr", "distance_Å": 4.41, "neighbours": 2, "J_meV": -0.22}, {"pair": "Cr–Cr", "distance_Å": 4.82, "neighbours": 4, "J_meV": 0.61}, {"pair": "Cr–Cr", "distance_Å": 5.32, "neighbours": 2, "J_meV": 0.06}, {"pair": "Cr–Cr", "distance_Å": 6.01, "neighbours": 2, "J_meV": 0.61}, {"pair": "Cr–Cr", "distance_Å": 6.01, "neighbours": 4, "J_meV": 0.56}]}, "structure": {"cell": {"a": 9.474, "c": 7.484}, "sites": [["Y", "3a", 0, 0, 0], ["Cr", "9d", 0.5547, 0, 0], ["B", "3b", 0, 0, 0.5], ["B", "9e", 0.4441, 0, 0.5], ["O", "9e", 0.5897, 0, 0.5], ["O", "9e", 0.8549, 0, 0.5], ["O", "18f", 0.0283, 0.2134, 0.1814]], "relaxed_in": "r²SCAN+U (U = 1 eV on Cr)", "starting_structure": "a guess, made by putting other elements into a known structure and scaling its cell"}, "ground_state": {"method": "r²SCAN+U", "program": "dft", "energy_above_hull_meV_per_atom": 14, "magnetic_order": "ferromagnetic"}, "notes_on_the_results": {"notes": ["They are fitted to E = −Σ J e·e over pairs of unit vectors, so a positive J favours parallel spins. There are 7 couplings, out to 6.2 Å, which take in those of longer bonds. Of the couplings, 1 is too small to tell from none, and taken as none. The fit misses the energies by 0.01 meV per spin, where those energies span 5.3 meV per spin.", "All of one atom's couplings add up to: Cr +6.55 meV.", "In the model this order is stable against every small turn, so no spiral, canting or other order lies lower.", "The magnons are from linear spin-wave theory without anisotropy. Their stiffness is the geometric mean of three principal values that run from 9.2 to 26 meV Å²."]}, "run_times": {"this_property": ["r²SCAN+U single point, 4 runs (spin-polarised): from 21 s (20 atoms, 54 k-points) to 44 s (40 atoms, 3×3×3 k-mesh) on 4 vCPUs (AMD EPYC), summing to 2.1 min.", "r²SCAN+U single point, 10 runs (40 atoms, spin-polarised): from 14 s to 23 s (both of those: 24 k-points) on 16 vCPUs (AMD EPYC), summing to 3.2 min.", "UppASD, classical Heisenberg Monte Carlo temperature scan with the model's ground state and spin waves (3 spins and 24 couplings per cell, supercells of some thousands of spins): 13 s on 16 vCPUs (Intel Xeon).", "Together these used 64 vCPU-minutes."]}}